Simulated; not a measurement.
{"formula": "PtBi2Se", "space_group": "R-3m", "property": "band gap", "method": {"name": "HSE06, without phonons or spin–orbit coupling, but for the values that name the coupling", "program": "dft", "known_error": "In our tests HSE06 closed several narrow gaps, of up to 0.3 eV, and an optical one of 0.75 eV. A zero can also be false where the real crystal has a lower symmetry."}, "notes": ["The calculation keeps the crystal's symmetry, so it could miss a gap that needs orbitals or charges to order, or atoms to pair."], "values": {"band_gap_eV": 0.0, "band_gap_with_spin_orbit_eV": 0.0}, "structure": {"cell": {"a": 3.962, "c": 21.986}, "sites": [["Pt", "3a", 0, 0, 0], ["Bi", "6c", 0, 0, 0.2592], ["Se", "3b", 0, 0, 0.5]], "relaxed_in": "r²SCAN+rVV10", "starting_structure": "a calculated one from the Alexandria database"}, "ground_state": {"method": "r²SCAN+rVV10", "program": "dft", "energy_above_hull_meV_per_atom": 98, "band_gap_eV": 0.0, "band_gap_with_spin_orbit_eV": 0.0, "magnetic_order": "none"}, "notes_on_the_results": {"notes": ["When HSE06 is made self-consistent with spin–orbit coupling, there is still no gap."]}, "run_times": {"this_property": ["HSE06 single point with band energies (4 atoms, 196 k-points, bands at 6 k-points): 23 s on 16 vCPUs (AMD EPYC).", "HSE06 single point (4 atoms, 196 k-points): 13 s on 16 vCPUs (AMD EPYC).", "r²SCAN+SOC single point with band energies (4 atoms, 338 k-points, with a search for the band edges over many further k-points): 7 s on 16 vCPUs (AMD EPYC).", "HSE06+SOC single point with band energies (4 atoms, 196 k-points, bands at 3 k-points): 1.9 min on 16 vCPUs (AMD EPYC).", "r²SCAN single point, 2 runs (4 atoms): 7 s (108 k-points) and 36 s (2,646 k-points) on 4 vCPUs.", "r²SCAN single point with band energies (4 atoms, 500 k-points, bands at 276 k-points): 21 s on 4 vCPUs (Intel Xeon).", "Together these used 47 vCPU-minutes."]}}